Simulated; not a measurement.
{"property": "local vibrational modes of a defect", "host": "bulk 2H-WSe₂", "formula": "WSe2", "defect": "O on a site of Se paired with a vacancy of Se", "symbol": "O_Se–v_Se", "charge": "-1", "space_group_of_the_host": "P6_3/mmc", "series": ["Local modes of O on a site of Se paired with another defect, in bulk 2H-WSe₂", "Local modes of O_Se–v_Se in bulk 2H-WSe₂, by charge", "Local modes of O_Se–v_Se(-1) across hosts"], "method": "Every value is calculated by DFT, and not measured, in the plane-wave PAW program VASP 6.6.1, and is in the meta-GGA r²SCAN unless it's under another method's name. The cell has 72 sites, on the measured lattice (Schutte et al., Journal of Solid State Chemistry, 1987, doi:10.1016/0022-4596(87)90057-0), with one mean-value k-point, a cutoff of 500 eV and the PAW files O_GW_new, Se_GW and W_sv_GW. Its charge has a uniform background, and its forces no correction for that. Each run began with a rough one in PBEsol, from neutral atoms, whose mismatch in charge can set off a BRMIX warning there. The form and spin that it starts from were the lowest at this charge in HSE06, in a search of many sites, shapes and spins in our DFT code, on an earlier build, in which this charge is stable for some Fermi levels. That leaves out states whose carrier spreads into the host's bands. Such a search misses a lower form in about 4% of cases. r²SCAN relaxed that start, and moved the light atom (O#1) by ±0.02 Å along three axes. The other force constants began as the perfect supercell's in r²SCAN, with guessed springs for new bonds. Those that a local mode needs were then calculated, by further moves along it, until at least 95% of it lay along calculated moves. That analysis is by our own code. To compare methods, the screened hybrid HSE06 and the GGAs PBEsol and RPBE were each set to relax the defect in that cell, and to move it there along the highest of those modes, up to three (only the highest of a degenerate set), allowing for a small change in their shape. All keep that one lattice. Each method's own would change its values. There is no dispersion term, spin–orbit coupling, temperature or zero-point expansion of the lattice.", "lab_check": "For modes of heavier atoms, r²SCAN passed a check against 45 measured lines in semiconductors, with none in an oxide. It found no mode for one. Its harmonic values of the rest were 2.0% off on average and 9% at worst, and its changes between defects in one host were 8% off, with the right sign in 269 of the 270 that were over 3%. HSE06 was about 2% off, and PBEsol and RPBE 3 to 4% too low. Over both H and heavier atoms, 45 isotope shifts were 4.6% off. Most of the measured lines were read in abstracts, reviews and tables, and no mode in a gap of the host's bands was among them.", "known_error": "In 95 defects in oxides, nitrides and other crystals with wide gaps, a cell of about twice this size changed local modes by 0.5% on average and 2.6% at most, but for one that relaxed otherwise. A 2×2×2 k-mesh changed those of about 120 defects by 0.2% on average and 3% at most. Harder PAW files at 950 eV changed 115 defects' modes by 0.5% on average and 7% at most. Moving every atom changed three defects' by at most 0.2%. A mode near a band's edge can count as local in one cell and not in another, and one can be missed if it's weakly localised, above all in a gap, or if it lies mostly on a displaced neighbour. Under 1,000 cm⁻¹ HSE06's values, which come from its forces, are now and then rough. ", "definitions": "A local mode here lies outside the perfect crystal's phonon bands (over 1% above their top, or in a gap and 2.5% clear of them), and has at least 30% of its kinetic energy on the light atoms and their neighbours. The defect's other atoms may have modes of their own, which are given apart, and only where they were calculated and lie over 2% above the bands. The point group is that of the atoms within about 3 Å of the defect, to 0.05 Å. Modes that it makes degenerate are given as one, at their mean, since the cell's shape and its k-points can split them, and can lower the point group too. Wavenumbers are harmonic unless they're called anharmonic, and are for each element's commonest isotope. Whether a mode shows in infrared absorption or Raman scattering isn't calculated. A light atom's force constants and own wavenumbers are with every other atom held, along its three principal axes, and aren't lines of a spectrum. Its quartiles are those of the wavenumbers among which its kinetic energy along that axis is shared once all atoms move. Inside the host's bands these are rough, since they rest mostly on the perfect crystal's force constants, and are no sharp lines. A small v is a vacancy.", "structure_in_r²SCAN": {"shape": "One O lies 0.50 Å from a 3-fold site of Se, with 3 W at 2.04 to 2.06 Å. A 3-fold site of Se is empty, 2.84 Å from the O.", "point_group": "Cs, but within 0.15 Å of C3v", "atoms_Å": {"O#1": "0.000 0.000 0.000", "W#2": "-0.073 1.655 1.196", "W#3": "-1.490 -0.762 1.181", "W#4": "1.496 -0.842 1.131"}, "largest_force_left_eV/Å": 0.007}, "electrons_in_r²SCAN": {"net_spin_μB": 1, "moments_in_the_atoms'_spheres_μB": {"W#2": 0.09, "W#3": 0.17, "W#4": 0.41}, "least_gap_within_one_spin_at_the_k_point_eV": 0.66, "energies_of_other_net_spins_above_it_unrelaxed_eV": {"3 μB": 1.36}}, "top_of_the_host's_phonon_bands_in_r²SCAN": "313 cm⁻¹, from the force constants of a perfect cell of 120 sites. Those lack the long-range field of the longest longitudinal optical waves, which may lie higher, or in a gap. Without that field a gap among the optical bands can also close, and a mode in it then isn't listed.", "local_modes": [{"r²SCAN_wavenumber_cm⁻¹": 565, "degeneracy": 1, "lies": "81% above the host's phonon bands", "shares_of_its_kinetic_energy": {"O#1": 0.93, "W#2": 0.03, "W#3": 0.02}, "moves_for_a_longest_of_1": {"O#1": "0.09 -0.10 -0.99", "W#2": "0.00 0.03 0.04"}, "changes_of_bonds_with_those_moves": {"O#1–W#2": 0.72, "O#1–W#3": 0.64, "O#1–W#4": 0.48}, "direction_of_O#1's_move": "8° from the c axis", "isotopes_in_r²SCAN": [{"change": "¹⁸O in place of ¹⁶O at O#1", "wavenumber_cm⁻¹": 535, "shift_cm⁻¹": -29.9}], "by_method_cm⁻¹": {"r²SCAN": 565, "HSE06": 573, "PBEsol": 554, "RPBE": 545, "r²SCAN on a shifted 2×2×2 k-mesh": 566}, "methods'_range_as_%_of_their_mean": 5.0}, {"r²SCAN_wavenumber_cm⁻¹": 493, "degeneracy": 1, "lies": "57% above the host's phonon bands", "shares_of_its_kinetic_energy": {"O#1": 0.95, "W#2": 0.02, "W#3": 0.02}, "moves_for_a_longest_of_1": {"O#1": "-0.38 -0.92 0.06"}, "changes_of_bonds_with_those_moves": {"O#1–W#2": 0.74, "O#1–W#3": -0.7, "O#1–W#4": -0.15}, "direction_of_O#1's_move": "86° from the c axis", "isotopes_in_r²SCAN": [{"change": "¹⁸O in place of ¹⁶O at O#1", "wavenumber_cm⁻¹": 466, "shift_cm⁻¹": -26.8}], "by_method_cm⁻¹": {"r²SCAN": 493, "HSE06": 501, "PBEsol": 485, "RPBE": 472, "r²SCAN on a shifted 2×2×2 k-mesh": 493}, "methods'_range_as_%_of_their_mean": 5.8}, {"r²SCAN_wavenumber_cm⁻¹": 478, "degeneracy": 1, "lies": "53% above the host's phonon bands", "shares_of_its_kinetic_energy": {"O#1": 0.95, "W#4": 0.03}, "moves_for_a_longest_of_1": {"O#1": "-0.92 0.37 -0.12", "W#4": "0.04 -0.02 0.03"}, "changes_of_bonds_with_those_moves": {"O#1–W#2": -0.28, "O#1–W#3": -0.49, "O#1–W#4": 0.94}, "direction_of_O#1's_move": "83° from the c axis", "isotopes_in_r²SCAN": [{"change": "¹⁸O in place of ¹⁶O at O#1", "wavenumber_cm⁻¹": 452, "shift_cm⁻¹": -26.1}], "by_method_cm⁻¹": {"r²SCAN": 478, "HSE06": 485, "PBEsol": 474, "RPBE": 462, "r²SCAN on a shifted 2×2×2 k-mesh": 478}, "methods'_range_as_%_of_their_mean": 4.9}], "light_atoms_in_r²SCAN": [{"atom": "O#1", "neighbours_Å": {"W#2": 2.044, "W#3": 2.048, "W#4": 2.056}, "principal_axes": [{"axis": "-0.09 0.11 0.99", "force_constant_eV/Å²": 17.5, "own_wavenumber_cm⁻¹": 546, "quartiles_cm⁻¹": [570, 570, 570]}, {"axis": "0.37 0.93 -0.07", "force_constant_eV/Å²": 13.7, "own_wavenumber_cm⁻¹": 482, "quartiles_cm⁻¹": [490, 490, 490]}, {"axis": "0.92 -0.36 0.13", "force_constant_eV/Å²": 12.9, "own_wavenumber_cm⁻¹": 468, "quartiles_cm⁻¹": [480, 480, 480]}]}], "bonds_by_method_Å": {"mean from O#1 to W#2, W#3 and W#4": {"r²SCAN": 2.049, "HSE06": 2.041, "PBEsol": 2.048, "RPBE": 2.069, "r²SCAN on a shifted 2×2×2 k-mesh": 2.049}}, "host_crystal": {"primitive_cell_Å": ["3.2820 0.0000 0.0000", "-1.6410 2.8423 0.0000", "0.0000 0.0000 12.9600"], "supercell_matrices": {"72 sites": [[-2, 2, 0], [-4, -2, 0], [1, 0, 1]]}}, "run_times": ["r²SCAN relaxation, force constants and local modes, in VASP, in the small cell (71 atoms): 2,636 s on 32 vCPUs (AMD EPYC).", "HSE06 relaxation and displacements, in VASP, in the small cell (71 atoms): 21,724 s on 32 vCPUs (AMD EPYC).", "PBEsol relaxation and displacements, in VASP, in the small cell (71 atoms): 730 s on 32 vCPUs (AMD EPYC).", "RPBE relaxation and displacements, in VASP, in the small cell (71 atoms): 921 s on 32 vCPUs (AMD EPYC).", "r²SCAN relaxation and displacements, in VASP, in the small cell, on a 2×2×2 k-mesh (71 atoms): 9,490 s on 32 vCPUs (AMD EPYC).", "r²SCAN single point at another spin, in VASP, in the small cell (71 atoms): 185 s on 32 vCPUs (AMD EPYC)."]}